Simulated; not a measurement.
{"formula": "HfRhPdAu", "space_group": "Pmmm", "property": "plasma frequency and Fermi velocity", "method": {"name": "r²SCAN", "program": "The DFT code and BoltzTraP2 26.3.1", "known_error": "In our tests on 28 metals, its plasma frequencies missed the measured ones by 13% in the median and were mostly too high, most of all in the magnets Fe and FeSn, at 1.7 and 2.6 times the measured."}, "notes": ["BoltzTraP2 interpolated the bands from 510 irreducible k-points. The sums over the Fermi surface are at 300 K, without spin–orbit coupling. The plasma frequency is Drude's, unscreened. All electrons are taken to have one mean free path λ, which isn't calculated. Correlations that make electrons heavier are left out."], "structure": {"cell": {"a": 3.82, "b": 4.001, "c": 4.207}, "sites": [["Hf", "1a", 0, 0, 0], ["Rh", "1f", 0.5, 0.5, 0], ["Pd", "1d", 0.5, 0, 0.5], ["Au", "1g", 0, 0.5, 0.5]], "relaxed_in": "r²SCAN", "starting_structure": "a calculated one from the Alexandria database"}, "values": {"plasma_frequency_eV": 2.52, "rms_fermi_velocity_1e5_m_per_s": 5.41, "resistivity_times_mean_free_path_1e-16_ohm_m2": 52.2, "lowest_plasma_frequency_eV": 2.46, "highest_plasma_frequency_eV": 2.6, "resistivity_times_mean_free_path_along_best_axis_1e-16_ohm_m2": 49.7, "resistivity_times_mean_free_path_along_worst_axis_1e-16_ohm_m2": 56.5}, "ground_state": {"method": "r²SCAN", "program": "dft", "energy_above_hull_meV_per_atom": 0, "magnetic_order": "none"}, "notes_on_the_results": {"notes": ["The plasma frequency is 2.60 eV along c, 2.50 along b and 2.46 along a, with a root mean square of 2.52. On their own k-mesh, these sums have 0.13 states per eV and atom at the Fermi level.", "The resistivity times λ is 49.7 × 10⁻¹⁶ Ω m² along a, 50.8 along b and 56.5 along c, with a harmonic mean of 52.2.", "The remaining notes are on the crystal's structure and ground state.", "Spin–orbit coupling takes the ground state's density of states at the Fermi level from 0.13 to 0.10 per eV per atom."]}, "run_times": {"this_property": ["r²SCAN single point with band energies, 3 runs (4 atoms, 686 k-points): from 16 s (bands at 200 k-points) to 19 s (bands at 510 k-points) on 4 vCPUs (AMD EPYC), summing to 52 s.", "BoltzTraP2, band interpolation and Boltzmann transport, 2 runs (4 atoms, 3 bands): 7 s (200 irreducible k-points) and 8 s (510 irreducible k-points) on 4 vCPUs (Intel Xeon).", "Together these used 4.5 vCPU-minutes."]}}